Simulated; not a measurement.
{"formula": "TiV5C3", "space_group": "C2/m", "property": "relaxed structure and formation energy", "method": {"name": "r²SCAN", "program": "dft", "known_error": "On alloys and other crystals with few anions or none in our tests, it missed measured formation enthalpies by 0.05 eV per atom and volumes by 1.5% on average. Its competing phases and elements may have used any of our builds. Put on one zero, their energies agreed within 0.13 meV per atom in nine of ten, but about one magnetic run in fifty ended in another state."}, "notes": ["A learned potential took the relaxation's first steps, and DFT finished it. No distortion of lower symmetry was looked for, except any that an order of spins or orbitals brings, so the crystal may be unstable against one.", "The hull is built from a list of measured and predicted phases of these elements, in the same method. Most of those were relaxed by a learned potential and then loosely by DFT, which in a few left the potential's cell as it was.", "In our tests the cohesive energies of 22 transition metals missed by 0.4 eV per atom on average, and a compound carries its elements' errors in proportion.", "The states at the Fermi level are averaged over about 0.1 eV.", "A label such as V1 counts that element's sites, in the structure's order.", "The formation energy is relative to ω-Ti (lower in r²SCAN than its usual form), bcc V and graphite.", "Our list of phases has no other structure of this formula, so none was compared."], "structure": {"cell": {"a": 9.088, "b": 6.664, "c": 7.435, "beta": 115.01}, "sites": [["Ti", "4i", 0.1032, 0, 0.3051], ["V", "4g", 0, 0.2979, 0], ["V", "4i", 0.2347, 0, 0.0299], ["V", "4i", 0.4305, 0, 0.6346], ["V", "8j", 0.1633, 0.2024, 0.6719], ["C", "2a", 0, 0, 0], ["C", "2c", 0, 0, 0.5], ["C", "4i", 0.333, 0, 0.8337], ["C", "4i", 0.3403, 0, 0.3336]], "relaxed_in": "r²SCAN", "before_relaxation": {"source": "a calculated one from the Alexandria database", "space_group": "C2/m", "cell": {"a": 9.125, "b": 6.706, "c": 7.479, "beta": 115.04}, "sites": [["Ti", "4i", 0.1028, 0, 0.3048], ["V", "4g", 0, 0.2981, 0], ["V", "4i", 0.235, 0, 0.0308], ["V", "4i", 0.4303, 0, 0.6345], ["V", "8j", 0.1636, 0.2022, 0.671], ["C", "2a", 0, 0, 0], ["C", "2c", 0, 0, 0.5], ["C", "4i", 0.3329, 0, 0.8338], ["C", "4i", 0.3399, 0, 0.3335]]}}, "values": {"formation_energy_eV_per_atom": -0.548, "energy_above_hull_meV_per_atom": 66, "cohesive_energy_eV_per_atom": 6.2, "band_gap_eV": 0.0, "states_at_fermi_level_per_eV_per_atom": 0.56, "unenhanced_sommerfeld_coefficient_mJ_per_K2_per_mol_of_atoms": 1.33, "density_g_per_cm3": 5.51, "volume_Å3_per_atom": 11.34, "magnetic_order": "none", "dimensions_of_bonding": 3, "is_polar": false, "nearest_neighbours_Å": {"V–C": 1.98, "Ti–C": 2.03}, "neighbours": {"Ti": "3 C (1 at 2.03, 1 at 2.06 and 1 at 2.07 Å) and 13 V (11 at 2.77 to 3.03 and 2 at 3.39 Å)", "V1": "3 C (1 at 1.99 and 2 at 2.01 Å), 9 V (1 at 2.69, 6 at 2.85 and 2 at 3.00 Å) and 2 Ti at 2.86 Å", "V2": "3 C (1 at 2.01 and 2 at 2.05 Å), 2 Ti at 2.77 and 3.03 Å and 9 V at 2.80 to 3.01 Å", "V3": "3 C (1 at 2.00, 1 at 2.02 and 1 at 2.03 Å), 10 V at 2.78 to 3.01 Å and 3 Ti (1 at 2.95 and 2 at 3.39 Å)", "V4": "3 C (1 at 1.98, 1 at 2.01 and 1 at 2.02 Å), 8 V at 2.70 to 3.00 Å and 3 Ti (1 at 2.84, 1 at 2.86 and 1 at 2.88 Å)", "C1 and C2": "4 V at 1.99 to 2.05 Å and 2 Ti at 2.03 to 2.06 Å [CV₄Ti₂ octahedron, angles 84 to 96°]", "C3": "6 V (3 at 2.01 and 3 at 2.02 Å) [CV₆ octahedron, angles 84 to 96°]", "C4": "5 V at 1.98 to 2.05 Å and 1 Ti at 2.07 Å [CV₅Ti octahedron, angles 85 to 96°]"}, "lowest_mixture_of_other_formulas": [{"formula": "V2C", "space_group": "Pnma", "share_of_atoms": 0.722, "formation_energy_eV_per_atom": -0.572, "structure_is_by_analogy": true}, {"formula": "Ti6C5", "space_group": "C2/m", "share_of_atoms": 0.204, "formation_energy_eV_per_atom": -0.984, "structure_is_from": "Alexandria"}, {"formula": "V", "share_of_atoms": 0.074}], "energy_above_that_mixture_meV_per_atom": 66}, "notes_on_the_results": {"notes": ["Through its 3 C, Ti shares an edge with 1 V, and corners with 2 Ti (Ti–C–Ti 180°) and 11 V. Through their 3 C, V1 and V3 each share an edge with 1 V, and corners with 2 Ti and 11 V (V–C–V 90 to 180°). Through its 3 C, V2 shares an edge with 1 Ti, and corners with 1 Ti and 12 V (V–C–V 88 to 180°). Through its 3 C, V4 shares an edge with 1 V, and corners with 3 Ti and 10 V (V–C–V 88 to 180°).", "The V₂C in the mixture lies 9 meV per atom below a measured form, which is in space group Pbcn (COD 1533881).", "No lower state came from starting with parallel or opposed spins."]}, "run_times": {"relaxation_and_ground_state": ["The learned potential PET-OMat, first guess at the structure, which DFT may not use (18 atoms): 9 s on 4 vCPUs (AMD EPYC).", "r²SCAN single point (18 atoms, 48 k-points, spin-polarised): 24 s on 4 vCPUs (AMD EPYC).", "r²SCAN single point, 19 runs: from 8 s (18 atoms, 196 k-points, light settings) to 43 s (36 atoms, 98 k-points, spin-polarised, light settings) on 16 vCPUs (AMD EPYC), summing to 6.3 min.", "r²SCAN relaxation (18 atoms, 192 k-points, 6 steps): 18 s on 16 vCPUs (AMD EPYC).", "r²SCAN single point with band energies (18 atoms, 245 k-points, bands at 310 k-points): 28 s on 16 vCPUs (AMD EPYC).", "Together these used 1.9 vCPU-hours."]}}